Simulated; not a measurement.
{"fragment": "CH2CH2OH", "formula": "C2H5O", "covered_by": "PhEt*, 2 in the cell, or 1.3 a nm²", "abbreviations": {"PhEt": "ethylbenzene, C8H10"}, "face": "Ru(0001)", "about": "Part of a network of reactions for the thermal atomic layer deposition of Ru on itself. The slab was cut from the crystal at rev-vdW-DF2's lattice (a = 2.711, c = 4.276 Å), and is 6.4 Å thick, with its lowest 50% of atoms held. In rev-vdW-DF2's tests of this slab with Cl, CO and an adatom, a finer k-mesh than the energies' moved an energy of adsorption by up to 0.01 eV (0.5%), a wider cell (where the site was the same) by 0.01 eV (0.6%), and more held layers by 0.07 eV (3.3%), where the percentages are of those energies' mean size.", "method": "Plane-wave PAW DFT in our DFT code. rev-vdW-DF2 made the structures and vibrations, from starts that learned potentials proposed, and r²SCAN+rVV10, optB88-vdW and RPBE are single points on those structures. optB88-vdW is close kin to rev-vdW-DF2, so their agreement shows little. RPBE has no dispersion, so it binds large fragments too weakly, to the slab and to each other. A star marks what is adsorbed. Energies are electronic, with no zero-point energy unless they say so. PET-MAD ran with D3 dispersion. The slab is Ru100, with its lowest 50 atoms held, in a cell of 1.59 nm² by 25 Å, with a dipole correction. Its k-mesh is 2×2 shifted for structures and 3×3 shifted for energies, which are extrapolated from a Gaussian smearing of 0.2 eV. Each energy had a search for lower electronic states. rev-vdW-DF2's also tested for a magnet, and the other methods have spin only where it found one. In a bond or a structure the slab's atoms are marked (s) and the layer's (l), and z is from the slab's highest atom under the layer alone. Atoms count as bonded within 1.22 times the sum of their covalent radii plus 0.1 Å, and hollows of different stacking aren't told apart. Wavenumbers are with the slab held still, so by the reduced mass the stretch of a bond to one of its atoms is too low, by up to about half where that atom is much the lighter. The layer is held still too, so the stretch of a heavy atom's bond to one of its light atoms can be several times too low. The layer's copies are spectators, and whatever the equation names is added to them. Every structure has that same count, which stay whole on the slab but are arranged anew, and its energy is taken against the layer alone, as its own search arranged it, which needn't be the lowest way. What is added can squeeze the spectators into the rest of a small cell, which can cost more than on a wide face at this coverage. Only a metal atom that is added, bare or in a complex, may bond to spectators, and not if one of its ligands is their like. Any other bond to one counts as another species, and so as another step. Whether such a layer would form, or last at a process's temperature, isn't tested here.", "the_layer_alone_in_rev-vdW-DF2": {"copies_by_their_bonds": {"C to 1 Ru (×5)": 2}}, "known_errors": ["Against 9 binding energies of H, O and small molecules on Ru, Rh and Ir, derived from measurements, the mean absolute error was 0.33 eV (29% of the mean size) in rev-vdW-DF2, 0.49 (43%) in r²SCAN+rVV10, 0.33 (29%) in optB88-vdW and 0.29 (25%) in RPBE. In rev-vdW-DF2, all of them were too strong. RPBE's error is mostly that of NH₃ and two alkanes, which it binds too weakly or not at all. In rev-vdW-DF2, 7 differences between them of over 0.2 eV (0.61 on average) were 25% off, and 100% had the right sign. So rev-vdW-DF2 missed our pass mark (0.2 eV and 25%, with differences under 50% off and 85% right in sign). Trends between faces are barely tested. No measured case had a halogen, a precursor or a large ligand, or was on Mo or a compound.", "That check is of clean faces. Among spectators only two values were checked, water's binding among O on Ru and CO's barrier to burning among O on Rh (with 0.44 of a layer, against the measured 0.5), and the mean absolute error was 0.18 eV (20% of the mean size) in rev-vdW-DF2, 0.33 (37%) in r²SCAN+rVV10, 0.18 (21%) in optB88-vdW and 0.27 (30%) in RPBE. These are too few for a pass.", "A lower arrangement may exist. A fragment that is no step's reactant has seldom had such a start.", "Of 161 random states and tops on covered faces, a search twice as long from another seed found one lower by over 0.1 eV for 29 (18%), by 1.12 eV at most, and only a higher one for 25. It found one for 1 of the 2 that had none.", "In 14 random cases with no spin in the narrower cells, VASP's r²SCAN+rVV10 gave the saddles' heights over their two ends within 0.008 eV of this program's on average (1.0% of their mean size), and 0.04 eV at worst."], "search": "The learned potential PET-MAD relaxed 73 starts, and then 32 changes to the lowest. Some were set aside, as it broke up (5 starts); it bonded to a spectator (2 starts); a spectator broke up (1 start). Another learned potential relaxed the lowest again. DFT relaxed 4 of the proposed structures.", "reaction": "2 CH4(g) + H2O(g) → CH2CH2OH* + 2.5 H2(g)", "its_energy_eV": {"covered": {"rev-vdW-DF2": 1.45, "r²SCAN+rVV10": 1.49, "optB88-vdW": 1.39, "RPBE": 2.82, "range": "1.43 eV, 80% of their mean size (0.10 eV without RPBE)", "signs": "agree"}, "clean": {"rev-vdW-DF2": 1.19, "r²SCAN+rVV10": 1.17, "optB88-vdW": 1.22, "RPBE": 2.5}}, "rise_from_the_clean_face_eV": {"rev-vdW-DF2": 0.26, "r²SCAN+rVV10": 0.32, "optB88-vdW": 0.17, "RPBE": 0.31, "range": "0.15 eV, 57% of their mean size (0.15 eV without RPBE)", "signs": "agree"}, "in_rev-vdW-DF2": {"bonded": "C to 1 Ru; O to 1 Ru", "bonded_on_the_clean_face": "C to 2 Ru; H to 1 Ru; O to 1 Ru", "bonds_to_the_slab_Å": {"C1–Ru(s)": [2.17], "O7–Ru(s)": [2.26]}, "own_bonds_Å": {"C1–H2": 1.1, "C1–H3": 1.11, "C1–C4": 1.51, "C4–H5": 1.1, "C4–H6": 1.11, "C4–O7": 1.47, "O7–H8": 0.98}, "bader_charge_e": -0.3, "bader_charges_e": {"C1": -0.19, "H2": -0.0, "H3": -0.04, "C4": 0.42, "H5": 0.01, "H6": -0.0, "O7": -1.04, "H8": 0.54}, "work_function_eV": {"the_layer_alone": 3.92, "with_it": 3.72}, "wavenumbers_cm-1": "84 125 137 229 264 380 447 519 616 830 890 993 1037 1055 1205 1273 1326 1379 1425 2868 2889 2920 2940 3442", "to_the_nearest_spectators_Å": ["H8–H(l) 2.30", "O7–H(l) 2.39"], "structure_Å": "C1 0.00 0.00 2.15; H2 -0.81 -0.68 2.48; H3 -0.25 1.00 2.56; C4 1.29 -0.50 2.75; H5 1.46 -1.57 2.53; H6 1.34 -0.35 3.85; O7 2.48 0.17 2.20; H8 2.31 1.14 2.23; Ru(s) -0.06 0.07 -0.01; Ru(s) 2.64 0.07 -0.05; H(l) 1.12 3.08 2.60; H(l) 4.75 -0.48 2.52"}, "notes": ["Some of the clean face's values are from a cell of another width."], "run_times": ["a search for a fragment's layers with the learned potential PET-MAD (208 atoms): 3,954 s on 16 vCPUs (AMD EPYC).", "anneals by molecular dynamics, and relaxations with a learned potential, and not DFT (136 atoms): 114 s on one shared H100.", "relaxations with a learned potential, and not DFT, 2 runs (136 to 144 atoms): 2 s each on one shared H100.", "rev-vdW-DF2 relaxation of a slab in our DFT code, 8 runs (136 to 144 atoms): 252 to 2,123 s each on 16 vCPUs (AMD EPYC, Intel Xeon).", "rev-vdW-DF2 single point on a slab in our DFT code, with a search for lower electronic states, 3 runs (136 to 144 atoms): 80 to 1,704 s each on 16 vCPUs (AMD EPYC, Intel Xeon).", "a search for a fragment's poses with the learned potential PET-MAD (108 atoms): 520 s on 16 vCPUs (Intel Xeon).", "a search for a fragment's poses among spectators with the learned potential PET-MAD (144 atoms): 620 s on 16 vCPUs (Intel Xeon).", "r²SCAN+rVV10 single point on a slab in our DFT code, with a search for lower electronic states, 2 runs (136 to 144 atoms): 437 to 1,458 s each on 16 vCPUs (AMD EPYC, Intel Xeon).", "optB88-vdW single point on a slab in our DFT code, with a search for lower electronic states, 2 runs (136 to 144 atoms): 120 to 140 s each on 16 vCPUs (AMD EPYC).", "RPBE single point on a slab in our DFT code, with a search for lower electronic states, 2 runs (136 to 144 atoms): 109 to 153 s each on 16 vCPUs (AMD EPYC).", "rev-vdW-DF2 force constants of an adsorbate by finite differences in our DFT code, 2 runs (144 atoms): 1,071 to 2,892 s each on 16 vCPUs (Intel Xeon)."]}